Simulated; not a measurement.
{"formula": "MgGeTeO6", "space_group": "P-31c", "property": "point defect", "of": {"defect": "Sb on Ge's site"}, "method": {"name": "r²SCAN supercell at one k-point, searched from several starting structures in PBEsol, relaxed in VASP, given its energies by single points in our DFT code, corrected for its size, and set against HSE06's band edges", "program": "VASP 6.6.1 for the supercells' structures, with our DFT code for their energies, our DFT code for the band edges and the permittivity, and pydefect 0.10.1 for the correction", "known_error": "Twenty donors' levels were 0.15 eV from measured ones on average, but the seven deeper than 0.1 eV were 0.4 off and the worst 1.4; formation energies were 0.5 eV off for Schottky and Frenkel pairs, nearly all in halides, and a like calculation of neutral oxygen vacancies was 0.8 eV off. All those tests but the oxygen vacancies' had VASP's energies for the supercells, and not our DFT code's. The cells weren't relaxed again in our DFT code, which would usually change the energies only slightly."}, "notes": ["Charges from +1 to −1 were calculated, in a supercell of 72 atoms whose images lie 9.9 Å apart. There, at one mean-value k-point, away from Γ, VASP relaxed eleven defect structures with PBEsol, and then, with r²SCAN, the best at each charge that the defect held. A relaxation stops, often at its first step in the second functional, once it is predicted to gain under 4 meV more in the first or 8 meV in the second, and that gain is counted. One that runs out of steps may have up to 50 meV left. The size correction (after Kumagai and Oba) uses a static permittivity of 7.8 to 10.6 by axis.", "The remaining notes are on the crystal's structure and ground state.", "The gap in r²SCAN is typically 20 to 30% too narrow, by our tests."], "caution": "Some of these results are doubtful; see the notes after them.", "structure": {"cell": {"a": 4.969, "c": 9.096}, "sites": [["Mg", "2b", 0, 0, 0], ["Ge", "2c", "1/3", "2/3", 0.25], ["Te", "2d", "2/3", "1/3", 0.25], ["O", "12i", 0.0045, 0.359, 0.1354]], "relaxed_in": "r²SCAN", "starting_structure": "a calculated one from the Alexandria database"}, "values": {"host_band_gap_eV": 4.73, "stable_charges": [1, 0], "further_charges_may_be_stable": true, "transition_levels": [{"charges": "+1/0", "above_valence_band_eV": null, "below_conduction_band_eV": null}], "formation_energy_with_fermi_level_at_valence_band_top_eV": {"+1": -1.81, "0": null, "-1": 7.25}, "formation_energy_with_fermi_level_in_mid_gap_eV": 0.55, "growth_for_these_energies": {"chemical_potentials_from_elements_at_0_K_eV": {"Sb": -3.1, "Ge": -3.44}, "in_equilibrium_with": ["solid GeO₂ from the Materials Project", "solid MgSb₂O₆ from the Materials Project", "solid Mg₃TeO₆ from the Materials Project", "solid Mg₂Te₃O₈ from the Materials Project"]}, "unpaired_electrons": {"+1": 0, "0": 1}}, "ground_state": {"method": "r²SCAN", "program": "our DFT code", "energy_above_hull_meV_per_atom": 0, "magnetic_order": "none"}, "notes_on_the_results": {"notes": ["Aligned by the mean electrostatic potential, HSE06's valence-band top lies 0.92 eV below r²SCAN's, and its conduction-band bottom 0.32 eV above r²SCAN's, whose gap is 3.49 eV with the supercell's settings. These values leave out spin–orbit coupling, which hardly changes the ground state's gap. Unless it is said below, a deep level stays put while those edges move, so its depth changes by that edge's shift.", "The formation energies and levels are from single points in our DFT code with r²SCAN, at the same k-point, on the structures that VASP relaxed: the perfect cell's and the defect's at charges of +1, 0 and −1, and also as the trapped electron distorts it. The elements' energies are our DFT code's too, as the chemical potentials are. The structures, the spins, the orbitals that decide which states count and the relaxation that follows a capture are VASP's. So are r²SCAN's own gap and band edges above.", "It isn't known whether the defect can turn negative.", "At a charge of +1, it has 6 O at 1.98 Å, where Ge had 6 O at 1.90 Å. At a charge of 0 the defect has the localised electron. 27% of its orbital is on one Te, with 65% in all on six O nearby. The Te's 6 bonds to O, of 1.90 to 1.95 Å, lengthen by between 0.07 and 0.16 Å.", "By these energies the crystal can't form from O₂ at 1000 K and 1 bar (−1.10 eV for O), so the growth that needs the least of that gas is taken, whether or not it is the best.", "The following capture's numbers are only for information, and aren't settled, since the energy of one of its two charges isn't. At a charge of 0 the defect can capture a hole from the valence-band top, which frees 3.75 eV. The atoms then move, by 1.3 amu^½ Å in mass-weighted distance, and give 1.47 eV to phonons, so the emission peaks at 2.28 eV. Of that relaxation, 0.36 eV is the correction for the cell's size, mostly for the ions' polarisation beyond it. The motion and its forces are only those within the cell. By the forces that set off that motion, the phonons' mean energy is 72 meV, and so the Huang–Rhys factor is 21. That makes the band 0.76 eV wide at half its height in the cold, and 0.81 eV at 300 K. The two states' parabolas cross 0.88 eV up, which is the classical barrier to capture without light. Any error in HSE06's gap passes into these energies.", "At a charge of 0 the electron is loosely trapped. In our tests such ones came out up to 1.1 eV deeper than in HSE06, so that charge's energy and levels aren't settled.", "These numbers aren't settled, and are only for information. With the Fermi level at the valence-band top, the formation energy came out at 1.94 eV at a charge of 0. A localised carrier's energy is from an orbital of the distorted cell without it, and moves with its band edge from r²SCAN to HSE06. Counted from the valence-band top, the runs put the level (+1/0) at 3.75 eV.", "With the Fermi level less than 1.81 eV above the valence-band top its energy is below zero, so it would form until it had pushed the Fermi level back.", "Only the nearest neighbours are listed, so longer bonds may be left out. HSE06 often makes so wide a gap too narrow, by a few tenths of an eV or, in the widest, by over 2 eV, so levels may lie further from one edge or both than is given, and one just inside the true gap may be missed. The edges' error also passes into the formation energies of charged states, and of those with a shallow or localised carrier."]}, "run_times": {"this_property": ["Our DFT code, r²SCAN single point (18 atoms, 75 k-points): 8 s on 4 vCPUs (Intel Xeon Platinum 8488C).", "Our DFT code, HSE06 single point with band energies (18 atoms, 32 k-points, bands at 3 k-points): 45 s on 16 vCPUs (Intel Xeon Platinum 8488C).", "Our DFT code, r²SCAN single point with band energies (18 atoms, 144 k-points, bands at 4 k-points): 15 s on 4 vCPUs (Intel Xeon 6975P-C).", "Our DFT code, r²SCAN DFPT Γ-point phonons, permittivity and Born charges with their ground state (18 atoms, 75 k-points, further k-points of its own for the field's response): 29 s on 16 vCPUs (AMD EPYC).", "pydefect, finite-size charge corrections, 15 runs: 2 to 3 s each on 4 vCPUs, summing to 31 s.", "Our DFT code, r²SCAN single point, 5 runs (72 atoms, 1 k-point): from 28 s to 83 s (spin-polarised) on 4 vCPUs (Intel Xeon), summing to 3.6 min.", "Our DFT code, r²SCAN single point with band energies (18 atoms, 144 k-points, bands at 14 k-points): 26 s on 4 vCPUs (Intel Xeon).", "Its runs, timed or not, include those on the perfect crystal, and any on an element, but not those behind its hull of competing phases."]}}